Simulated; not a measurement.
{"formula": "Ti3Ta3Ir2", "space_group": "R32", "property": "orbital make-up of the electronic states", "method": {"name": "r²SCAN, with Löwdin's projections of the states", "program": "our DFT code", "known_error": "In our tests on 61 crystals, our DFT code and VASP agreed within 0.05 eV on a centre and 1 point on a share nine times in ten, but another choice of orbitals often changes a share by 10 to 60% of itself, and typically moves a centre by 0.1 eV, or by 0.3 for an early metal's d and 0.7 for a metal's p."}, "notes": ["Our DFT code projects the states on free atoms' orbitals, made orthogonal by Löwdin's method, and our own script averages over energy, so counts and shares are approximate.", "A shell's centre is the mean energy of the middle 80% of its filled states, over all its element's atoms, and its marks are the means around their 10% and 90% points. Its count includes its share of the bonds, so a formally empty shell has one too.", "Energies are from the Fermi level, and states are counted down to −12 eV, or −17 for Ti 3d and Ta 5d. A shell may have gaps between its marks, so its centre is a mean and needn't be a level. Weight in a distant band can pull a mark far out, and the centre too.", "Densities of states are of both spins, and are converged to about 5%, except beside narrow peaks and in dips. Those at the Fermi level are averaged over about 0.1 eV, so beside a steep edge they take in its tail.", "The rest of the states lies in shells that aren't named, such as most elements' outer s, or in no orbital, as between the atoms. Most metals' empty p shells aren't projected on, so their neighbours' counts and shares take in part of that weight.", "These states are calculated without spin–orbit coupling, which would split Ir 5d and Ta 5d."], "values": {"filled_shells": {"Ti 3d": {"electrons_per_atom": 2.9, "centre_eV": -1.56, "lower_mark_eV": -4.2, "upper_mark_eV": -0.3}, "Ta 5d": {"electrons_per_atom": 4.1, "centre_eV": -2.14, "lower_mark_eV": -4.6, "upper_mark_eV": -0.5}, "Ir 5d": {"electrons_per_atom": 7.8, "centre_eV": -3.39, "lower_mark_eV": -4.5, "upper_mark_eV": -1.6}}, "states_at_the_fermi_level_per_eV_per_atom": 0.61, "mean_states_per_eV_per_atom_in_ranges_from_the_fermi_level": {"−1.5 to 0 eV": 1.26, "−0.3 to 0 eV": 0.84, "0 to 0.3 eV": 0.65, "0 to 1.5 eV": 0.76}, "shares_at_the_fermi_level_percent": {"Ti 3d": 40, "Ta 5d": 33, "Ir 5d": 14, "the rest": 13}, "states_at_the_fermi_level_per_eV_per_atom_of_its_element": {"Ti 3d": 0.65, "Ta 5d": 0.54, "Ir 5d": 0.33}}, "structure": {"cell": {"a": 7.146, "c": 8.788}, "sites": [["Ti", "9d", 0.2471, 0, 0], ["Ta", "9e", 0.7464, 0, 0.5], ["Ir", "6c", 0, 0, 0.2528]], "relaxed_in": "r²SCAN", "starting_structure": "a calculated one from the Open Quantum Materials Database"}, "ground_state": {"method": "r²SCAN", "program": "our DFT code", "energy_above_hull_meV_per_atom": 0, "magnetic_order": "none"}, "notes_on_the_results": {"notes": ["Within 1.5 eV of the Fermi level the density of states, per eV and atom and averaged over about 0.1 eV, is highest (1.69) at −1.10 eV. It stays above half of that from −1.53 to −0.18 eV, which reaches beyond those 1.5 eV. Within 1.5 eV of the Fermi level it is lowest (0.38) at +0.70 eV."]}, "run_times": {"this_property": ["Our DFT code, r²SCAN single point with density of states (8 atoms, 7×7×7 k-mesh, 13×13×13 k-mesh for the density of states): 25 s on 16 vCPUs (AMD EPYC)."]}}